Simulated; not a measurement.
{"formula": "CaIrZnSn", "space_group": "Cmc2_1", "property": "electric field gradients and quadrupole couplings", "method": {"name": "r²SCAN", "program": "dft", "known_error": "These runs use's own PAW data, which differ from the ground state's."}, "notes": ["The gradients are for atoms at rest. Vzz is the tensor's principal value of largest size. A coupling is the size of eQVzz/h, for the isotope's tabulated quadrupole moment Q (Stone, IAEA, INDC(NDS)-0833, 2021).", "Spin–orbit coupling is left out, which can move the gradients at and beside Ir and Sn. In our tests it moved some heavy elements' by next to nothing, and Bi's in Bi₂Se₃ by over half."], "caution": "Some of these results are doubtful; see the notes after them.", "structure": {"cell": {"a": 4.32, "b": 10.363, "c": 7.308}, "sites": [["Ca", "4a", 0, 0.0699, 0], ["Ir", "4a", 0, 0.2124, 0.4893], ["Zn", "4a", 0, 0.3436, 0.796], ["Sn", "4a", 0, 0.3585, 0.1872]], "relaxed_in": "r²SCAN", "starting_structure": "a calculated one from the Open Quantum Materials Database"}, "values": {"sites": {"Ca": {"Vzz_1e21_V_per_m2": -3.47, "asymmetry": 0.92, "isotope": "43Ca", "quadrupole_coupling_size_MHz": 3.43, "highest_NQR_line_MHz": 0.667}, "Ir": {"Vzz_1e21_V_per_m2": 15.0, "asymmetry": 0.21, "Vzz_axis": "at 33° to its shortest bond (to Zn)", "isotope": "191Ir", "quadrupole_coupling_size_MHz": 295, "highest_NQR_line_MHz": 149}, "Zn": {"Vzz_1e21_V_per_m2": 4.78, "asymmetry": 0.07, "isotope": "67Zn", "quadrupole_coupling_size_MHz": 14.1, "highest_NQR_line_MHz": 4.22}, "Sn": {"Vzz_1e21_V_per_m2": 10.6, "asymmetry": 0.05}}}, "ground_state": {"method": "r²SCAN", "program": "dft", "energy_above_hull_meV_per_atom": 23, "magnetic_order": "none"}, "notes_on_the_results": {"notes": ["By Löwdin's projections in the DFT code, Ir's d orbitals hold 8.41 electrons, and dxy + dx²−y² − (dxz + dyz)/2 − dz² is −0.15, with z along the axis of Vzz. These counts move charge from anions to cations, so they compare only between sites with like neighbours, and to about 0.03 electron. A positive imbalance makes Vzz more positive, but uneven p orbitals, which aren't counted, often outweigh it.", "The gradient at Ir is less sure than the known error says.", "At Ca, Zn and Sn, a coarser mesh of k-points may change the gradient by up to a quarter, or by 0.04 × 10²¹ V/m² where it is small.", "Where the asymmetry is near 1, Vzz's sign and axis say little."]}, "run_times": {"this_property": ["r²SCAN single point with electric field gradients (8 atoms, 2,520 k-points): 3.7 min on 4 vCPUs (Intel Xeon).", "r²SCAN single point with electric field gradients on a coarser k-mesh as a check (8 atoms, 1,344 k-points): 2.5 min on 4 vCPUs (Intel Xeon).", "r²SCAN single point (8 atoms, 576 k-points): 32 s on 4 vCPUs (AMD EPYC).", "Together these used 27 vCPU-minutes."]}}